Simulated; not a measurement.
{"formula": "Cd(H2PO4)2·2H2O", "space_group": "P2_1/c", "property": "infrared spectrum", "method": {"name": "r²SCAN+rVV10, from the harmonic vibrations at Γ and the Born charges, with the response to a field in r²SCAN", "program": "dft", "known_error": "In our tests of r²SCAN on 200 measured infrared and Raman lines of 41 crystals, half of the frequencies were within 1.6% and nine in ten within 7%, soft ones worst, but no intensity was compared with a measurement."}, "notes": ["By symmetry, the optical modes are 30Ag + 30Bg, seen in Raman spectra alone; and 32Au + 31Bu, seen in infrared spectra alone.", "Only a few kinds of bond are examined in naming a mode's motion, so it may also stretch others.", "The lines are at their harmonic, transverse frequencies. Stability away from Γ wasn't calculated. Intensities are areas, averaged over directions and for a mole of the formula as it's written. A relative one has the largest as 100, and is null where symmetry forbids the line. Brackets give the direction of the field that is absorbed. Only the main shares of the kinetic energy are given.", "The remaining notes are on the crystal's structure and ground state.", "The gap in r²SCAN+rVV10 is typically 20 to 30% too narrow, by our tests."], "caution": "Some of these results are doubtful; see the notes after them.", "values": {"infrared_active_lines": 63, "strongest_line_cm-1": 2972, "its_intensity_km_per_mol": 5954, "total_intensity_km_per_mol": 28955, "highest_polar_longitudinal_frequency_cm-1": 3393, "lines": [{"frequency_cm-1": 58, "symmetry": "Ag", "relative_intensity": null, "raman_active": true, "kinetic_energy": "O 73%, P 25%", "motion": "shifts H₂PO₄ groups"}, {"frequency_cm-1": 65, "symmetry": "Au (∥ b)", "relative_intensity": 0, "raman_active": false, "kinetic_energy": "Cd 66%, O 27%"}, {"frequency_cm-1": 72, "symmetry": "Bu (⊥ b)", "relative_intensity": 0, "raman_active": false, "kinetic_energy": "O 63%, Cd 28%"}, {"frequency_cm-1": 76, "symmetry": "Bg", "relative_intensity": null, "raman_active": true, "kinetic_energy": "O 70%, P 29%", "motion": "shifts H₂PO₄ groups"}, {"frequency_cm-1": 81, "symmetry": "Au (∥ b)", "relative_intensity": 0, "raman_active": false, "kinetic_energy": "O 58%, P 22%, Cd 19%", "motion": "shifts H₂PO₄ groups"}, {"frequency_cm-1": 83, "symmetry": "Ag", "relative_intensity": null, "raman_active": true, "kinetic_energy": "O 73%, P 25%", "motion": "shifts H₂PO₄ groups"}, {"frequency_cm-1": 90, "symmetry": "Au (∥ b)", "relative_intensity": 0, "raman_active": false, "kinetic_energy": "O 59%, Cd 37%"}, {"frequency_cm-1": 91, "symmetry": "Bu (⊥ b)", "relative_intensity": 0, "raman_active": false, "kinetic_energy": "O 55%, Cd 28%, P 15%"}, {"frequency_cm-1": 97, "symmetry": "Bg", "relative_intensity": null, "raman_active": true, "kinetic_energy": "O 94%", "motion": "turns H₂PO₄ groups"}, {"frequency_cm-1": 99, "symmetry": "Ag", "relative_intensity": null, "raman_active": true, "kinetic_energy": "O 84%"}, {"frequency_cm-1": 101, "symmetry": "Bu (⊥ b)", "relative_intensity": 0, "raman_active": false, "kinetic_energy": "O 55%, Cd 39%"}, {"frequency_cm-1": 113, "symmetry": "Au (∥ b)", "relative_intensity": 0, "raman_active": false, "kinetic_energy": "O 61%, Cd 33%"}, {"frequency_cm-1": 115, "symmetry": "Ag", "relative_intensity": null, "raman_active": true, "kinetic_energy": "O 91%", "motion": "turns H₂PO₄ groups"}, {"frequency_cm-1": 115, "symmetry": "Au (∥ b)", "relative_intensity": 0, "raman_active": false, "kinetic_energy": "O 50%, Cd 43%"}, {"frequency_cm-1": 118, "symmetry": "Bg", "relative_intensity": null, "raman_active": true, "kinetic_energy": "O 90%", "motion": "turns H₂PO₄ groups"}, {"frequency_cm-1": 120, "symmetry": "Bu (⊥ b)", "relative_intensity": 0, "raman_active": false, "kinetic_energy": "O 75%, Cd 20%", "motion": "turns H₂PO₄ groups"}, {"frequency_cm-1": 144, "symmetry": "Au (∥ b)", "relative_intensity": 0, "raman_active": false, "kinetic_energy": "O 64%, Cd 24%"}, {"frequency_cm-1": 146, "symmetry": "Bu (⊥ b)", "relative_intensity": 0, "raman_active": false, "kinetic_energy": "Cd 77%, O 20%"}, {"frequency_cm-1": 156, "symmetry": "Bg", "relative_intensity": null, "raman_active": true, "kinetic_energy": "O 72%, P 25%", "motion": "shifts H₂PO₄ groups"}, {"frequency_cm-1": 161, "symmetry": "Ag", "relative_intensity": null, "raman_active": true, "kinetic_energy": "O 91%"}, {"frequency_cm-1": 171, "symmetry": "Bu (⊥ b)", "relative_intensity": 1, "raman_active": false, "kinetic_energy": "O 81%"}, {"frequency_cm-1": 199, "symmetry": "Bg", "relative_intensity": null, "raman_active": true, "kinetic_energy": "O 87%", "motion": "shifts H₂O groups"}, {"frequency_cm-1": 208, "symmetry": "Ag", "relative_intensity": null, "raman_active": true, "kinetic_energy": "O 78%, P 20%"}, {"frequency_cm-1": 222, "symmetry": "Bg", "relative_intensity": null, "raman_active": true, "kinetic_energy": "O 79%, P 18%"}, {"frequency_cm-1": 228, "symmetry": "Au (∥ b)", "relative_intensity": 3, "raman_active": false, "kinetic_energy": "O 83%", "motion": "shifts H₂O groups"}, {"frequency_cm-1": 240, "symmetry": "Bu (⊥ b)", "relative_intensity": 0, "raman_active": false, "kinetic_energy": "O 82%"}, {"frequency_cm-1": 242, "symmetry": "Bg", "relative_intensity": null, "raman_active": true, "kinetic_energy": "O 91%", "motion": "shifts H₂O groups"}, {"frequency_cm-1": 246, "symmetry": "Au (∥ b)", "relative_intensity": 0, "raman_active": false, "kinetic_energy": "O 68%, P 17%", "motion": "shifts H₂PO₄ groups"}, {"frequency_cm-1": 253, "symmetry": "Bu (⊥ b)", "relative_intensity": 1, "raman_active": false, "kinetic_energy": "O 71%, P 16%"}, {"frequency_cm-1": 257, "symmetry": "Ag", "relative_intensity": null, "raman_active": true, "kinetic_energy": "O 90%", "motion": "shifts H₂O groups"}, {"frequency_cm-1": 271, "symmetry": "Au (∥ b)", "relative_intensity": 1, "raman_active": false, "kinetic_energy": "O 79%"}, {"frequency_cm-1": 280, "symmetry": "Ag", "relative_intensity": null, "raman_active": true, "kinetic_energy": "O 89%", "motion": "shifts H₂O groups"}, {"frequency_cm-1": 294, "symmetry": "Bu (⊥ b)", "relative_intensity": 0, "raman_active": false, "kinetic_energy": "O 83%", "motion": "shifts H₂O groups"}, {"frequency_cm-1": 296, "symmetry": "Bg", "relative_intensity": null, "raman_active": true, "kinetic_energy": "O 86%"}, {"frequency_cm-1": 301, "symmetry": "Au (∥ b)", "relative_intensity": 0, "raman_active": false, "kinetic_energy": "O 89%"}, {"frequency_cm-1": 324, "symmetry": "Ag", "relative_intensity": null, "raman_active": true, "kinetic_energy": "O 88%", "motion": "shifts H₂O groups"}, {"frequency_cm-1": 338, "symmetry": "Au (∥ b)", "relative_intensity": 0, "raman_active": false, "kinetic_energy": "O 83%", "motion": "stretches Cd–O"}, {"frequency_cm-1": 345, "symmetry": "Bg", "relative_intensity": null, "raman_active": true, "kinetic_energy": "O 94%", "motion": "bends H₂PO₄ groups"}, {"frequency_cm-1": 357, "symmetry": "Bu (⊥ b)", "relative_intensity": 1, "raman_active": false, "kinetic_energy": "O 92%", "motion": "bends H₂PO₄ groups"}, {"frequency_cm-1": 363, "symmetry": "Ag", "relative_intensity": null, "raman_active": true, "kinetic_energy": "O 93%", "motion": "bends H₂PO₄ groups"}, {"frequency_cm-1": 369, "symmetry": "Au (∥ b)", "relative_intensity": 0, "raman_active": false, "kinetic_energy": "O 91%"}, {"frequency_cm-1": 379, "symmetry": "Bu (⊥ b)", "relative_intensity": 2, "raman_active": false, "kinetic_energy": "O 80%", "motion": "shifts H₂O groups"}, {"frequency_cm-1": 395, "symmetry": "Bg", "relative_intensity": null, "raman_active": true, "kinetic_energy": "O 90%"}, {"frequency_cm-1": 411, "symmetry": "Ag", "relative_intensity": null, "raman_active": true, "kinetic_energy": "O 90%", "motion": "bends H₂PO₄ groups"}, {"frequency_cm-1": 412, "symmetry": "Bu (⊥ b)", "relative_intensity": 0, "raman_active": false, "kinetic_energy": "O 91%", "motion": "bends H₂PO₄ groups"}, {"frequency_cm-1": 446, "symmetry": "Bg", "relative_intensity": null, "raman_active": true, "kinetic_energy": "O 82%", "motion": "bends H₂PO₄ groups"}, {"frequency_cm-1": 458, "symmetry": "Au (∥ b)", "relative_intensity": 0, "raman_active": false, "kinetic_energy": "O 82%", "motion": "bends H₂PO₄ groups"}, {"frequency_cm-1": 488, "symmetry": "Bg", "relative_intensity": null, "raman_active": true, "kinetic_energy": "O 69%, P 25%", "motion": "bends H₂PO₄ groups"}, {"frequency_cm-1": 492, "symmetry": "Bu (⊥ b)", "relative_intensity": 6, "raman_active": false, "kinetic_energy": "O 67%, P 24%", "motion": "bends H₂PO₄ groups"}, {"frequency_cm-1": 496, "symmetry": "Ag", "relative_intensity": null, "raman_active": true, "kinetic_energy": "O 71%, P 26%", "motion": "bends H₂PO₄ groups"}, {"frequency_cm-1": 497, "symmetry": "Au (∥ b)", "relative_intensity": 0, "raman_active": false, "kinetic_energy": "O 70%, P 27%", "motion": "bends H₂PO₄ groups"}, {"frequency_cm-1": 510, "symmetry": "Au (∥ b)", "relative_intensity": 4, "raman_active": false, "kinetic_energy": "O 70%, P 21%", "motion": "bends H₂PO₄ groups"}, {"frequency_cm-1": 516, "symmetry": "Bu (⊥ b)", "relative_intensity": 5, "raman_active": false, "kinetic_energy": "O 73%, P 20%", "motion": "bends H₂PO₄ groups"}, {"frequency_cm-1": 518, "symmetry": "Ag", "relative_intensity": null, "raman_active": true, "kinetic_energy": "O 71%, P 23%", "motion": "bends H₂PO₄ groups"}, {"frequency_cm-1": 530, "symmetry": "Bg", "relative_intensity": null, "raman_active": true, "kinetic_energy": "O 77%, P 18%", "motion": "bends H₂PO₄ groups"}, {"frequency_cm-1": 548, "symmetry": "Bg", "relative_intensity": null, "raman_active": true, "kinetic_energy": "O 81%", "motion": "bends H₂PO₄ groups"}, {"frequency_cm-1": 549, "symmetry": "Au (∥ b)", "relative_intensity": 0, "raman_active": false, "kinetic_energy": "O 80%", "motion": "bends H₂PO₄ groups"}, {"frequency_cm-1": 575, "symmetry": "Ag", "relative_intensity": null, "raman_active": true, "kinetic_energy": "O 75%, P 16%", "motion": "bends H₂PO₄ groups"}, {"frequency_cm-1": 576, "symmetry": "Bu (⊥ b)", "relative_intensity": 0, "raman_active": false, "kinetic_energy": "O 79%", "motion": "bends H₂PO₄ groups"}, {"frequency_cm-1": 646, "symmetry": "Au (∥ b)", "relative_intensity": 0, "raman_active": false, "kinetic_energy": "H 91%", "motion": "turns H₂O groups"}, {"frequency_cm-1": 660, "symmetry": "Ag", "relative_intensity": null, "raman_active": true, "kinetic_energy": "H 90%", "motion": "turns H₂O groups"}, {"frequency_cm-1": 663, "symmetry": "Bu (⊥ b)", "relative_intensity": 0, "raman_active": false, "kinetic_energy": "H 88%", "motion": "turns H₂O groups"}, {"frequency_cm-1": 663, "symmetry": "Bg", "relative_intensity": null, "raman_active": true, "kinetic_energy": "H 90%", "motion": "turns H₂O groups"}, {"frequency_cm-1": 753, "symmetry": "Ag", "relative_intensity": null, "raman_active": true, "kinetic_energy": "H 95%", "motion": "turns H₂O groups"}, {"frequency_cm-1": 762, "symmetry": "Bg", "relative_intensity": null, "raman_active": true, "kinetic_energy": "H 96%", "motion": "turns H₂O groups"}, {"frequency_cm-1": 764, "symmetry": "Au (∥ b)", "relative_intensity": 3, "raman_active": false, "kinetic_energy": "H 93%", "motion": "turns H₂O groups"}, {"frequency_cm-1": 778, "symmetry": "Bu (⊥ b)", "relative_intensity": 0, "raman_active": false, "kinetic_energy": "H 95%", "motion": "turns H₂O groups"}, {"frequency_cm-1": 881, "symmetry": "Bg", "relative_intensity": null, "raman_active": true, "kinetic_energy": "O 81%", "motion": "stretches P–O symmetrically"}, {"frequency_cm-1": 885, "symmetry": "Au (∥ b)", "relative_intensity": 2, "raman_active": false, "kinetic_energy": "O 85%", "motion": "stretches P–O symmetrically"}, {"frequency_cm-1": 892, "symmetry": "Bu (⊥ b)", "relative_intensity": 0, "raman_active": false, "kinetic_energy": "O 73%, H 17%", "motion": "stretches P–O symmetrically"}, {"frequency_cm-1": 893, "symmetry": "Ag", "relative_intensity": null, "raman_active": true, "kinetic_energy": "O 80%", "motion": "stretches P–O symmetrically"}, {"frequency_cm-1": 925, "symmetry": "Bu (⊥ b)", "relative_intensity": 7, "raman_active": false, "kinetic_energy": "H 81%, O 18%"}, {"frequency_cm-1": 925, "symmetry": "Au (∥ b)", "relative_intensity": 2, "raman_active": false, "kinetic_energy": "H 89%", "motion": "turns H₂O groups"}, {"frequency_cm-1": 939, "symmetry": "Ag", "relative_intensity": null, "raman_active": true, "kinetic_energy": "H 93%", "motion": "bends H₂PO₄ groups"}, {"frequency_cm-1": 946, "symmetry": "Au (∥ b)", "relative_intensity": 0, "raman_active": false, "kinetic_energy": "H 84%"}, {"frequency_cm-1": 948, "symmetry": "Bu (⊥ b)", "relative_intensity": 16, "raman_active": false, "kinetic_energy": "O 45%, P 31%, H 23%", "motion": "stretches P–O antisymmetrically"}, {"frequency_cm-1": 949, "symmetry": "Bg", "relative_intensity": null, "raman_active": true, "kinetic_energy": "H 92%"}, {"frequency_cm-1": 956, "symmetry": "Ag", "relative_intensity": null, "raman_active": true, "kinetic_energy": "O 49%, P 32%, H 19%", "motion": "stretches P–O antisymmetrically"}, {"frequency_cm-1": 960, "symmetry": "Bu (⊥ b)", "relative_intensity": 2, "raman_active": false, "kinetic_energy": "H 90%", "motion": "bends H₂PO₄ groups"}, {"frequency_cm-1": 971, "symmetry": "Au (∥ b)", "relative_intensity": 0, "raman_active": false, "kinetic_energy": "O 45%, P 34%, H 21%", "motion": "stretches P–O antisymmetrically"}, {"frequency_cm-1": 975, "symmetry": "Bu (⊥ b)", "relative_intensity": 2, "raman_active": false, "kinetic_energy": "H 73%, O 15%"}, {"frequency_cm-1": 977, "symmetry": "Bg", "relative_intensity": null, "raman_active": true, "kinetic_energy": "O 52%, P 34%", "motion": "stretches P–O antisymmetrically"}, {"frequency_cm-1": 981, "symmetry": "Ag", "relative_intensity": null, "raman_active": true, "kinetic_energy": "H 83%", "motion": "turns H₂O groups"}, {"frequency_cm-1": 986, "symmetry": "Bg", "relative_intensity": null, "raman_active": true, "kinetic_energy": "H 92%"}, {"frequency_cm-1": 987, "symmetry": "Bg", "relative_intensity": null, "raman_active": true, "kinetic_energy": "H 75%, O 22%"}, {"frequency_cm-1": 996, "symmetry": "Ag", "relative_intensity": null, "raman_active": true, "kinetic_energy": "H 78%, O 20%"}, {"frequency_cm-1": 998, "symmetry": "Au (∥ b)", "relative_intensity": 0, "raman_active": false, "kinetic_energy": "H 90%", "motion": "bends H₂PO₄ groups"}, {"frequency_cm-1": 1037, "symmetry": "Bu (⊥ b)", "relative_intensity": 24, "raman_active": false, "kinetic_energy": "O 65%, P 25%", "motion": "stretches P–O symmetrically"}, {"frequency_cm-1": 1056, "symmetry": "Ag", "relative_intensity": null, "raman_active": true, "kinetic_energy": "O 60%, P 28%", "motion": "stretches P–O symmetrically"}, {"frequency_cm-1": 1070, "symmetry": "Au (∥ b)", "relative_intensity": 17, "raman_active": false, "kinetic_energy": "O 63%, P 30%", "motion": "stretches P–O symmetrically"}, {"frequency_cm-1": 1106, "symmetry": "Ag", "relative_intensity": null, "raman_active": true, "kinetic_energy": "O 55%, P 43%", "motion": "stretches P–O antisymmetrically"}, {"frequency_cm-1": 1110, "symmetry": "Bg", "relative_intensity": null, "raman_active": true, "kinetic_energy": "O 57%, P 31%", "motion": "stretches P–O symmetrically"}, {"frequency_cm-1": 1113, "symmetry": "Au (∥ b)", "relative_intensity": 5, "raman_active": false, "kinetic_energy": "O 53%, P 31%, H 15%", "motion": "stretches P–O antisymmetrically"}, {"frequency_cm-1": 1124, "symmetry": "Bu (⊥ b)", "relative_intensity": 13, "raman_active": false, "kinetic_energy": "O 54%, P 43%", "motion": "stretches P–O antisymmetrically"}, {"frequency_cm-1": 1141, "symmetry": "Bg", "relative_intensity": null, "raman_active": true, "kinetic_energy": "O 48%, P 29%, H 23%", "motion": "stretches P–O antisymmetrically"}, {"frequency_cm-1": 1227, "symmetry": "Bu (⊥ b)", "relative_intensity": 4, "raman_active": false, "kinetic_energy": "H 88%", "motion": "bends H₂PO₄ groups"}, {"frequency_cm-1": 1227, "symmetry": "Au (∥ b)", "relative_intensity": 0, "raman_active": false, "kinetic_energy": "H 86%", "motion": "bends H₂PO₄ groups"}, {"frequency_cm-1": 1227, "symmetry": "Ag", "relative_intensity": null, "raman_active": true, "kinetic_energy": "H 90%", "motion": "bends H₂PO₄ groups"}, {"frequency_cm-1": 1228, "symmetry": "Bg", "relative_intensity": null, "raman_active": true, "kinetic_energy": "H 87%", "motion": "bends H₂PO₄ groups"}, {"frequency_cm-1": 1252, "symmetry": "Bu (⊥ b)", "relative_intensity": 3, "raman_active": false, "kinetic_energy": "H 89%", "motion": "bends H₂PO₄ groups"}, {"frequency_cm-1": 1257, "symmetry": "Ag", "relative_intensity": null, "raman_active": true, "kinetic_energy": "H 90%", "motion": "bends H₂PO₄ groups"}, {"frequency_cm-1": 1294, "symmetry": "Au (∥ b)", "relative_intensity": 9, "raman_active": false, "kinetic_energy": "H 80%", "motion": "bends H₂PO₄ groups"}, {"frequency_cm-1": 1330, "symmetry": "Bg", "relative_intensity": null, "raman_active": true, "kinetic_energy": "H 71%, O 15%", "motion": "bends H₂PO₄ groups"}, {"frequency_cm-1": 1667, "symmetry": "Bg", "relative_intensity": null, "raman_active": true, "kinetic_energy": "H 94%", "motion": "bends H₂O groups"}, {"frequency_cm-1": 1669, "symmetry": "Ag", "relative_intensity": null, "raman_active": true, "kinetic_energy": "H 94%", "motion": "bends H₂O groups"}, {"frequency_cm-1": 1671, "symmetry": "Au (∥ b)", "relative_intensity": 1, "raman_active": false, "kinetic_energy": "H 94%", "motion": "bends H₂O groups"}, {"frequency_cm-1": 1671, "symmetry": "Bu (⊥ b)", "relative_intensity": 5, "raman_active": false, "kinetic_energy": "H 94%", "motion": "bends H₂O groups"}, {"frequency_cm-1": 2684, "symmetry": "Bu (⊥ b)", "relative_intensity": 91, "raman_active": false, "kinetic_energy": "H 93%", "motion": "stretches O–H"}, {"frequency_cm-1": 2686, "symmetry": "Ag", "relative_intensity": null, "raman_active": true, "kinetic_energy": "H 93%", "motion": "stretches O–H"}, {"frequency_cm-1": 2755, "symmetry": "Au (∥ b)", "relative_intensity": 34, "raman_active": false, "kinetic_energy": "H 93%", "motion": "stretches O–H"}, {"frequency_cm-1": 2773, "symmetry": "Bg", "relative_intensity": null, "raman_active": true, "kinetic_energy": "H 92%", "motion": "stretches O–H"}, {"frequency_cm-1": 2972, "symmetry": "Bu (⊥ b)", "relative_intensity": 100, "raman_active": false, "kinetic_energy": "H 94%", "motion": "stretches O–H"}, {"frequency_cm-1": 2973, "symmetry": "Ag", "relative_intensity": null, "raman_active": true, "kinetic_energy": "H 94%", "motion": "stretches O–H"}, {"frequency_cm-1": 3006, "symmetry": "Bg", "relative_intensity": null, "raman_active": true, "kinetic_energy": "H 94%", "motion": "stretches O–H"}, {"frequency_cm-1": 3019, "symmetry": "Au (∥ b)", "relative_intensity": 3, "raman_active": false, "kinetic_energy": "H 94%", "motion": "stretches O–H"}, {"frequency_cm-1": 3103, "symmetry": "Ag", "relative_intensity": null, "raman_active": true, "kinetic_energy": "H 93%", "motion": "stretches O–H"}, {"frequency_cm-1": 3108, "symmetry": "Bg", "relative_intensity": null, "raman_active": true, "kinetic_energy": "H 93%", "motion": "stretches O–H"}, {"frequency_cm-1": 3117, "symmetry": "Au (∥ b)", "relative_intensity": 44, "raman_active": false, "kinetic_energy": "H 93%", "motion": "stretches O–H"}, {"frequency_cm-1": 3161, "symmetry": "Bu (⊥ b)", "relative_intensity": 30, "raman_active": false, "kinetic_energy": "H 94%", "motion": "stretches O–H"}, {"frequency_cm-1": 3349, "symmetry": "Au (∥ b)", "relative_intensity": 21, "raman_active": false, "kinetic_energy": "H 95%", "motion": "stretches O–H"}, {"frequency_cm-1": 3350, "symmetry": "Ag", "relative_intensity": null, "raman_active": true, "kinetic_energy": "H 95%", "motion": "stretches O–H"}, {"frequency_cm-1": 3367, "symmetry": "Bg", "relative_intensity": null, "raman_active": true, "kinetic_energy": "H 94%", "motion": "stretches O–H"}, {"frequency_cm-1": 3373, "symmetry": "Bu (⊥ b)", "relative_intensity": 18, "raman_active": false, "kinetic_energy": "H 94%", "motion": "stretches O–H"}]}, "structure": {"cell": {"a": 5.278, "b": 10.446, "c": 8.82, "beta": 125.3}, "sites": [["Cd", "2a", 0, 0, 0], ["H", "4e", 0.1315, 0.2272, 0.5193], ["H", "4e", 0.3702, 0.5792, 0.31], ["H", "4e", 0.3799, 0.0449, 0.7125], ["H", "4e", 0.4272, 0.6058, 0.0808], ["P", "4e", 0.0847, 0.7175, 0.8304], ["O", "4e", 0.043, 0.1765, 0.866], ["O", "4e", 0.1491, 0.6403, 0.3646], ["O", "4e", 0.1587, 0.1784, 0.6278], ["O", "4e", 0.3852, 0.6363, 0.9609], ["O", "4e", 0.5141, 0.0378, 0.2351]], "relaxed_in": "r²SCAN+rVV10", "starting_structure": "a calculated one from the Materials Project"}, "ground_state": {"method": "r²SCAN+rVV10", "program": "dft", "energy_above_hull_meV_per_atom": 0, "magnetic_order": "none"}, "notes_on_the_results": {"notes": ["The second strongest line, at 2684 cm⁻¹, is 91% as strong as the strongest, so a small error could make them change places.", "The Born charges, as means over directions and each element's atoms, are 2.44 for Cd, 0.75 for H, 3.36 for P and −1.51 for O. A line's dipole needn't follow from the mean Born charges, since their principal values run from 0.27 to 1.87 for H and from −2.69 to −0.80 for O.", "A proton lies in a short hydrogen bond, which harmonic vibrations describe poorly."]}, "run_times": {"this_property": ["r²SCAN+rVV10 finite-difference Γ-point phonons with their ground state (42 atoms, 36 k-points): 19 min on 16 vCPUs (Intel Xeon).", "r²SCAN DFPT permittivity and Born charges with their ground state (42 atoms, 36 k-points, further k-points of its own for the field's response): 30 s on 16 vCPUs (AMD EPYC).", "Together these used 5.1 vCPU-hours."]}}